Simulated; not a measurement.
{"formula": "Rb2CrO3", "space_group": "C2/c", "property": "magnetocrystalline anisotropy and orbital moments", "method": {"name": "r²SCAN with spin–orbit coupling, in the projected form, by second variation", "program": "dft", "known_error": "Our tests hardly cover such a crystal, and so don't give its error. r²SCAN has no unique form for spins that can tilt. On 60 random magnets with small cells, in the DFT code but with older PAW data and coarser k-meshes, the spin–orbit part in its multicollinear form, which we trust less, differed from the projected form's by a median of 21%, and had the other sign for 6. In the projected form, second variation came within 10% of self-consistent runs for 56 of the 58 of those that had both."}, "notes": ["These values belong to the calculated collinear order, which may well not be the real one, and another order would have others.", "The anisotropy is for 0 K, and includes the dipolar energy. We haven't tested the orbital moments against measurements.", "An element's sites are numbered as they come in the structure.", "The remaining notes are on the crystal's structure and ground state.", "In our tests on oxides, the gap in r²SCAN with a U missed measured ones by 0.5 eV on average, and was about as often too wide as too narrow.", "r²SCAN+U can choose the wrong magnetic order, or give one to a crystal that really has none."], "caution": "Some of these results are doubtful; see the notes after them.", "values": {"anisotropy_constant_MJ_per_m3": 0.027, "anisotropy_energy_meV_per_magnetic_atom": 0.017, "easy_axis": "b", "hard_axis": "[−0.42 0 1]", "direction_is_clear_of_the_known_error": false, "spin_magnetisation_T": 0.23, "orbital_moments_μB": {"spins along b": {"Cr": -0.028, "O2": -0.002}, "spins along [0.64 0 1]": {"Cr": -0.028, "O2": 0.0}}}, "structure": {"cell": {"a": 10.313, "b": 7.317, "c": 5.432, "beta": 95.58}, "sites": [["Rb", "8f", 0.1617, 0.1451, 0.2248], ["Cr", "4e", 0, 0.5734, 0.25], ["O", "4e", 0, 0.8121, 0.25], ["O", "8f", 0.1156, 0.4648, 0.4748]], "relaxed_in": "r²SCAN+U (U = 1 eV on Cr)", "starting_structure": "a calculated one from the Alexandria database"}, "ground_state": {"method": "r²SCAN+U", "program": "dft", "energy_above_hull_meV_per_atom": 12, "magnetic_order": "ferromagnetic", "kind_of_order_is_decided_in_this_method": false}, "notes_on_the_results": {"notes": ["These values may be far off, even in sign, since it is an insulator whose Cr has 2 of one spin's d orbitals, and none of the other's, over 80% full.", "Spin–orbit coupling is added to the collinear state by second variation. In r²SCAN the spin moments within atomic spheres are Cr 1.54 μB. This calculation leaves out the U, so its moments and gap differ from the ground state's. Without spin–orbit coupling, and on a rough k-mesh, the gap is about 1.6 eV.", "The easiest direction comes out as b. Spins along [0.64 0 1] cost 0.0172 meV per magnetic atom more, and along [−0.42 0 1], the hardest, 0.1940. The barrier between the first two is K = 0.0270 MJ/m³. K is less than semilocal functionals usually miss by in an insulator, so which direction is easier isn't settled.", "In meV per magnetic atom, the energy along [0.64 0 1] less that along b is made of +0.0220 from spin–orbit coupling in second variation and −0.0049 from the dipolar fields between the atoms (without a sample's shape). Half the change in each element's spin–orbit energy is Rb −0.0014, Cr +0.0165, O +0.0069. That splits what two elements cause together equally between them, and would add up to the first part if second order were exact.", "Orbital moments are means over a site's atoms, projected on orthogonalised (Löwdin) atomic orbitals, in second variation, and positive where parallel to the atom's spin.", "The anisotropy field 2|K|/M would be 0.297 T and the hardness 0.81, but no field, magnetic hardness or energy product is given as a value, since K's sign isn't settled.", "The dipolar part is summed over the spin density of the run without spin–orbit coupling. It leaves out each atom's field on itself, taking an atom to be all the points that lie nearest to it. With touching spheres as the atoms, it would be −0.0063 meV per magnetic atom, in place of −0.0049.", "In its projected form, r²SCAN sees the spin density only along the direction that is being tested, so a tilt of the spins away from that direction has no exchange field.", "The finest k-mesh has 400 points, with a smearing of 0.05 eV. The directions are compared by their free energies at that smearing. The PAW data and the cutoff, of 594 eV, are the defaults of the DFT code.", "The remaining notes are on the crystal's structure and ground state.", "The magnetic order is undecided, since the lowest states are too close to rank with confidence."]}, "run_times": {"this_property": ["r²SCAN single point (12 atoms, 50 k-points, spin-polarised): 23 s on 4 vCPUs (Intel Xeon).", "NumPy and SciPy, dipolar sum over the spin density: 12 s on 4 vCPUs (Intel Xeon).", "r²SCAN single point with force-theorem magnetic anisotropy, continued from the converged state, 2 runs (12 atoms, 50 k-points, spin-polarised): 50 s and 3.0 min (400-point k-mesh for the non-self-consistent bands) on 4 vCPUs (Intel Xeon).", "Together these used 18 vCPU-minutes."]}}